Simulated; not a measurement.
{"formula": "TmCo4B", "space_group": "P6/mmm", "property": "surface energy and work function", "of": {"face": "(1 0 -1 1)", "terminations": ["Co, with Co at 0.15 Å and 2 Co at 0.42 Å beneath it as cut", "Tm, with Co at 0.62 Å beneath it as cut"]}, "method": {"name": "r²SCAN on a slab", "program": "our DFT code", "known_error": "In our r²SCAN tests on four faces of Fe and Ni, work functions were 0.25 to 1.0 eV too low, and Fe's mean surface energy matched measurement; other magnets' are untested."}, "notes": ["The slab was started in the crystal's magnetic order, and no other was tried at the face.", "The surface stress is rough: in our test on one face of a metal, it went from 0.8 to 1.9 N/m with the mesh and the thickness.", "The moments are sizes, for each element's outermost atoms, however deep those lie. Each is within a sphere whose radius is about 0.4 of its atom's shortest bond, so a change in that bond at the face changes the value by that alone.", "The cut breaks 30.3 Tm–Co (2.85 to 3.15 Å), 25.3 Co–Co (2.39 to 2.90 Å), 7.6 Tm–B (2.82 to 2.89 Å), 5.1 Co–B (2.03 Å) and 2.5 Tm–Tm (3.37 Å) bonds per nm², for the two new faces together.", "The slab's two sides differ, so its energy and stress are their means, and any pair of numbers is in the order of the terminations.", "The slab is bare and stoichiometric. A learned potential (PET-OMat) chose its cut and starting positions, from which r²SCAN relaxed it, with its middle held. A reconstruction may have been missed, and no other thickness was tried.", "The remaining notes are on the crystal's structure and ground state.", "Tm is calculated as trivalent, with its 4f electrons held in the core, so their moment and levels are left out. Its PAW file is pslibrary's, regenerated with an added f projector that was set by agreement with VASP.", "r²SCAN puts the magnetic metals Cr, Fe and Co too low in energy beside many of their compounds, so one that has been made can seem unstable, most of all where that element is among its competing phases.", "r²SCAN can give a metal moments that are too large, or that the real one lacks, and can choose the wrong order."], "caution": "The crystal's structure or ground state is in some doubt; see the notes after the results.", "values": {"mean_surface_energy_J_per_m2": 2.32, "work_function_eV": [4.61, 3.39], "mean_tensile_surface_stress_averaged_over_directions_N_per_m": 0.9, "outer_atoms_move_out_from_slab_middle_A": [{"Co": -0.16}, {"Tm": -0.11}], "moment_within_spheres_of_topmost_atoms_μB": [{"Co": 1.89}, {"Co": 1.91}], "their_moment_within_spheres_in_the_crystal_μB": [{"Co": 1.91}, {"Co": 1.91}]}, "structure": {"cell": {"a": 4.97, "c": 6.744}, "sites": [["Tm", "1a", 0, 0, 0], ["Tm", "1b", 0, 0, 0.5], ["Co", "2c", "1/3", "2/3", 0], ["Co", "6i", 0.5, 0, 0.2856], ["B", "2d", "1/3", "2/3", 0.5]], "relaxed_in": "r²SCAN", "starting_structure": "a calculated one from the Materials Project", "slab": {"atoms": 36, "thickness_A": 10.9, "surface_cell": {"a": 4.94, "b": 8.36, "gamma": 106.5}}}, "ground_state": {"method": "r²SCAN", "program": "our DFT code", "energy_above_hull_meV_per_atom": 46, "magnetic_order_without_4f_moments": "ferromagnetic", "kind_of_order_is_decided_in_this_method": false}, "notes_on_the_results": {"notes": ["Another cut of this face gives 2.31 J/m².", "The remaining notes are on the crystal's structure and ground state.", "The magnetic order is undecided, since no other order was obtained on this structure.", "A distortion to a lower symmetry strains the crystal by up to 1.3% and shifts atoms by up to 0.04 Å, which is averaged out in the structure that is given."]}, "run_times": {"this_property": ["The learned potential PET-OMat, first guess at the structure, which DFT may not use (12 atoms): 9 s on 4 vCPUs (AMD EPYC).", "The learned potential PET-OMat, screening and relaxations of candidate slabs, 3 runs (at most 96 atoms): from 83 s (1 face) to 3.8 min (12 faces) on 16 vCPUs, summing to 6.9 min.", "Our DFT code, r²SCAN relaxation in a fixed cell, 4 runs (spin-polarised, cell with vacuum): from 90 s (24 atoms, 64 k-points, 5 steps) to 9.1 min (72 atoms, 24 k-points, 5 steps) on 16 vCPUs (AMD EPYC), summing to 22 min.", "Our DFT code, r²SCAN single point, 8 runs (spin-polarised): from 37 s (12 atoms, 1,210 k-points) to 10 min (72 atoms, 44 k-points, cell with vacuum) on 16 vCPUs (AMD EPYC), summing to 33 min.", "Together these used 16 vCPU-hours.", "These runs were for 4 cuts of its faces together."]}}